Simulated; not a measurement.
{"formula": "Ni3AlB", "space_group": "P6_3/mmc", "property": "plasma frequency and Fermi velocity", "method": {"name": "r²SCAN", "program": "The DFT code and BoltzTraP2 26.3.1", "known_error": "In our tests on 28 metals, its plasma frequencies missed the measured ones by 13% in the median and were mostly too high, most of all in the magnets Fe and FeSn, at 1.7 and 2.6 times the measured."}, "notes": ["BoltzTraP2 interpolated the bands from 171 irreducible k-points. The sums over the Fermi surface are at 300 K, without spin–orbit coupling. The plasma frequency is Drude's, unscreened. All electrons are taken to have one mean free path λ, which isn't calculated. Correlations that make electrons heavier are left out."], "values": {"plasma_frequency_eV": 4.25, "rms_fermi_velocity_1e5_m_per_s": 3.66, "resistivity_times_mean_free_path_1e-16_ohm_m2": 10.5, "lowest_plasma_frequency_eV": 4.17, "highest_plasma_frequency_eV": 4.29, "resistivity_times_mean_free_path_along_best_axis_1e-16_ohm_m2": 10.3, "resistivity_times_mean_free_path_along_worst_axis_1e-16_ohm_m2": 11.2}, "structure": {"cell": {"a": 5.404, "c": 4.066}, "sites": [["Ni", "6h", 0.8187, 0.6374, 0.25], ["Al", "2c", "1/3", "2/3", 0.25], ["B", "2a", 0, 0, 0]], "relaxed_in": "r²SCAN", "starting_structure": "a calculated one from the Alexandria database"}, "ground_state": {"method": "r²SCAN", "program": "dft", "energy_above_hull_meV_per_atom": 101, "magnetic_order": "none"}, "notes_on_the_results": {"notes": ["The plasma frequency is 4.29 eV in the ab plane and 4.17 along c, with a root mean square of 4.25. On their own k-mesh, these sums have 0.53 states per eV and atom at the Fermi level.", "The resistivity times λ is 10.3 × 10⁻¹⁶ Ω m² in the ab plane and 11.2 along c, with a harmonic mean of 10.5."]}, "run_times": {"this_property": ["r²SCAN single point with band energies, 2 runs (10 atoms, 640 k-points): 15 s (bands at 84 k-points) and 16 s (bands at 171 k-points) on 4 vCPUs (AMD EPYC).", "r²SCAN single point with band energies (10 atoms, 640 k-points, bands at 320 k-points): 11 s on 16 vCPUs (AMD EPYC).", "BoltzTraP2, band interpolation and Boltzmann transport, 2 runs (10 atoms, 5 bands): 6 s (171 irreducible k-points) and 7 s (84 irreducible k-points) on 4 vCPUs (AMD EPYC).", "Together these used 5.9 vCPU-minutes."]}}